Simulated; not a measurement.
{"formula": "IrZnIn", "space_group": "Pmmm", "property": "relaxed structure and formation energy", "method": {"name": "r²SCAN", "program": "our DFT code", "known_error": "On alloys and other crystals with few anions or none in our tests, it missed measured formation enthalpies by 0.05 eV per atom and volumes by 1.5% on average. Its competing phases and elements may have used one too. Put on one zero, their energies agreed within 0.13 meV per atom in nine of ten, but about one magnetic run in fifty ended in another state."}, "notes": ["A learned potential took the relaxation's first steps, and DFT finished it. No distortion of lower symmetry was looked for, except any that an order of spins or orbitals brings, so the crystal may be unstable against one.", "The values with spin–orbit coupling rest on a further run, with no atom moved. All the others leave it out. In our tests on six compounds, our DFT code and VASP differed by 0.01 eV per atom on average in the coupling's effect on the formation energy.", "The hull is built from a list of measured and predicted phases of these elements, in the same method. Most of those were relaxed by a learned potential and then loosely by DFT, which in a few left the potential's cell as it was.", "In our tests the cohesive energies of 22 transition metals missed by 0.4 eV per atom on average, and a compound carries its elements' errors in proportion.", "The states at the Fermi level are averaged over about 0.1 eV.", "The formation energy is relative to fcc Ir, hcp Zn and tetragonal In.", "Our list of phases has no other structure of this formula, so none was compared."], "structure": {"cell": {"a": 2.915, "b": 4.261, "c": 4.585}, "sites": [["Ir", "1a", 0, 0, 0], ["Zn", "1f", 0.5, 0.5, 0], ["In", "1d", 0.5, 0, 0.5]], "relaxed_in": "r²SCAN", "before_relaxation": {"source": "a calculated one from the Alexandria database", "space_group": "Pmmm", "cell": {"a": 2.934, "b": 4.323, "c": 4.637}, "sites": [["Ir", "1a", 0, 0, 0], ["Zn", "1f", 0.5, 0.5, 0], ["In", "1d", 0.5, 0, 0.5]]}}, "values": {"formation_energy_eV_per_atom": -0.283, "energy_above_hull_meV_per_atom": 9, "cohesive_energy_eV_per_atom": 3.95, "band_gap_eV": 0.0, "states_at_fermi_level_per_eV_per_atom": 0.27, "unenhanced_sommerfeld_coefficient_mJ_per_K2_per_mol_of_atoms": 0.64, "density_g_per_cm3": 10.86, "volume_Å3_per_atom": 18.98, "magnetic_order": "none", "formation_energy_with_spin_orbit_eV_per_atom": -0.267, "band_gap_with_spin_orbit_eV": 0.0, "states_at_fermi_level_with_spin_orbit_per_eV_per_atom": 0.29, "dimensions_of_bonding": 3, "is_polar": false, "nearest_neighbours_Å": {"Ir–Zn": 2.58, "Ir–In": 2.72}, "neighbours": {"Ir": "4 Zn at 2.58 Å, 4 In at 2.72 Å and 2 Ir at 2.91 Å", "Zn": "4 Ir at 2.58 Å, 2 Zn at 2.91 Å and 4 In at 3.13 Å", "In": "4 Ir at 2.72 Å, 2 In at 2.91 Å and 4 Zn at 3.13 Å"}, "lowest_mixture_of_other_formulas": [{"formula": "Ir4Zn9", "space_group": "I4/mmm", "share_of_atoms": 0.433, "formation_energy_eV_per_atom": -0.305, "structure_is_from": "our own calculations"}, {"formula": "IrIn2", "space_group": "Fm-3m", "share_of_atoms": 0.4, "formation_energy_eV_per_atom": -0.282, "structure_is_from": "Alexandria"}, {"formula": "Ir2ZnIn2", "space_group": "Immm", "share_of_atoms": 0.167, "formation_energy_eV_per_atom": -0.282, "structure_is_from": "Alexandria"}], "energy_above_that_mixture_meV_per_atom": 9}, "notes_on_the_results": {"notes": ["The relaxed crystal is itself among the listed phases, one from Alexandria.", "No lower state came from starting with parallel spins."]}, "run_times": {"relaxation_and_ground_state": ["The learned potential PET-MAD, first guess at the structure, which DFT may not use (3 atoms): 14 s on 4 vCPUs (AMD EPYC).", "Our DFT code, r²SCAN single point, 4 runs (3 atoms): from 5 s (160 k-points, spin-polarised) to 8 s (540 k-points, spin-polarised, light settings) on 4 vCPUs (AMD EPYC), summing to 26 s.", "Our DFT code, r²SCAN relaxation (3 atoms, 648 k-points, 5 steps): 13 s on 4 vCPUs (AMD EPYC).", "Our DFT code, r²SCAN relaxation (3 atoms, 3,520 k-points, 5 steps): 21 s on 16 vCPUs (AMD EPYC).", "Our DFT code, r²SCAN single point with band energies (3 atoms, 756 k-points, bands at 590 k-points): 12 s on 4 vCPUs (AMD EPYC).", "Our DFT code, r²SCAN single point with density of states (3 atoms, 2,662 k-points): 19 s on 4 vCPUs (AMD EPYC).", "Our DFT code, r²SCAN+SOC single point with density of states (3 atoms, 2,662 k-points): 20 s on 16 vCPUs (AMD EPYC).", "Together these used 17 vCPU-minutes."]}}